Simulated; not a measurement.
{"material": "Ta₂Se on InGaP₂(001)", "family": "metallic compounds on III–V and II–VI semiconductors", "design": {"semiconductor": "InGaP2", "face": "(001)", "contact": "Ta2Se"}, "name": "Ta₂Se on InGaP₂(001)", "semiconductor": "InGaP2", "semiconductor_face": "(001)", "contact": "Ta2Se", "contact_structure": "relaxed from COD 1540056", "contact_space_group": "P4/nmm", "spin": "none, so any magnetic order is left out", "terminating_element": null, "segregated_element": null, "method": "Periodic cells of alternating semiconductor and contact, each with two interfaces and its own orientation of the contact, which takes the strain. The learned potential PET-MAD chose each cell's endings and arrangement. Our DFT code then relaxed all but the semiconductor's middle in r²SCAN (PAW, 480 eV). A barrier joins r²SCAN's Fermi level to the bulk's HSE06 band edges through the electrostatic potential in that middle, with spin–orbit coupling in the valence edge. It and the interface energy are means of the cell's two interfaces. The interface energy is against the bulk semiconductor and the strained contact, whose strain energy is the learned potential's, at the chemical potentials given, which are in the middle of any range that is left free, and against the pure element for any added atoms. That with no reservoir has each cell at the potentials that favour it least, of those that the two crystals allow with the difference between the two mixed elements held as given. A relaxation has settled once its forces are under 0.12 eV/Å and the next step promises under 0.03 eV, or once they are under 0.35 eV/Å and two steps have gained under 0.03 eV.", "check_against_measurements": {"summary": "This method failed its comparison with measurements on such contacts. Against 47 published barriers of cleanly laid contacts on III–V crystals, nearly all pure metals and two on an antimony-covered face, it was 0.30 eV off (root mean square), and 0.19 eV too low on average. The difference between two contacts on one crystal was 0.22 eV off, which is worse than the 0.17 eV of predicting none, though the difference between two semiconductors under one metal did beat that. These compounds, the ordered alloys and interface energies are unchecked. So these values are this method's, and aren't known to be a real contact's.", "properties": {}}, "notes": ["every interface is clean and at 0 K; the search lets the outer 3 to 4 Å of each crystal mix, which for a reactive metal can take up most or all of the contact, as that may be only 11 Å thick", "the search is short and can miss the lowest arrangement, and the barriers have no image lowering or band bending", "the k-mesh is shifted to leave out the zone's centre, so states at a band's very edge aren't sampled; a negative barrier means that the Fermi level lies in the band, and its size is rough", "VASP supplied the band edges' small steps from the k-mesh to the true extrema, and the spin–orbit shift", "the two mixed elements' chemical potentials differ as the energies of formation of InP and GaP do, or as nearly as the contact allows", "InGaP₂ is an ordered crystal, which stands for the alloy with equal parts"], "caution": "Some of these results are doubtful; see the notes after them.", "electron_barrier_eV": 0.56, "hole_barrier_eV": 1.17, "hse06_band_gap_eV": 1.73, "interface_energy_J_per_m2": -0.18, "interface_energy_with_no_reservoir_J_per_m2": 0.67, "values_are": "means over the cells", "cells_without_a_result": 0, "barrier_standard_error_eV": 0.14, "barrier_standard_error_is": "from the 0.14 eV by which such a contact's cells usually scatter", "chemical_potentials_against_the_elements_eV": {"In": -0.35, "Ga": -0.64, "P": -0.35, "Ta": -0.39, "Se": -0.79}, "cells": [{"contact_face": "(001)", "contact_strains_percent": [-6.3, -6.3], "area_angstrom2": 80.1, "formula": "Ga20In20P44Se32Ta46", "electron_barrier_eV": 0.56, "hole_barrier_eV": 1.17, "interface_energy_J_per_m2": -0.18, "k_mesh": [4, 4, 1], "largest_force_eV_per_angstrom": 0.117, "relaxation_settled": true, "thickest_mixed_layer_angstrom": 0.1, "contact_atoms": 78, "contact_atoms_over_3.6_angstrom_from_the_semiconductors": 51, "structure_from_the_learned_potential": {"lattice_angstrom": [[4.002, 8.004, 0.0], [-8.004, 4.002, 0.0], [0.804, -1.347, 44.358]], "species": ["Se", "Se", "Se", "Se", "Se", "Se", "Ta", "Ta", "Ta", "Ta", "Ta", "Ta", "Ta", "Se", "Se", "P", "P", "P", "P", "In", "In", "In", "In", "In", "P", "P", "P", "P", "P", "Ga", "Ga", "Ga", "Ga", "Ga", "P", "P", "P", "P", "P", "In", "In", "In", "In", "In", "P", "P", "P", "P", "P", "Ga", "Ga", "Ga", "Ga", "Ga", "P", "P", "P", "P", "P", "In", "In", "In", "In", "In", "P", "P", "P", "P", "P", "Ga", "Ga", "Ga", "Ga", "Ga", "P", "P", "P", "P", "P", "In", "In", "In", "In", "In", "P", "P", "P", "P", "P", "Ga", "Ga", "Ga", "Ga", "Ga", "P", "P", "P", "Se", "P", "P", "Ta", "Se", "Ta", "Ta", "Ta", "Ta", "Ta", "Ta", "Se", "Se", "Se", "Se", "Se", "Se", "Se", "Se", "Se", "Se", "Se", "Se", "Se", "Se", "Ta", "Ta", "Ta", "Ta", "Ta", "Ta", "Ta", "Ta", "Ta", "Ta", "Ta", "Ta", "Ta", "Ta", "Ta", "Ta", "Ta", "Ta", "Ta", "Ta", "Ta", "Ta", "Ta", "Ta", "Ta", "Ta", "Ta", "Ta", "Ta", "Ta", "Ta", "Ta", "Se", "Se", "Se", "Se", "Se", "Se", "Se", "Se"], "cartesian_positions_angstrom": [[2.215, 6.93, -14.941], [-2.178, 9.07, -14.945], [-5.051, 7.41, -14.666], [-6.914, 4.592, -14.67], [-2.902, 2.136, -14.295], [-1.066, 5.851, -14.293], [0.013, 7.996, -13.557], [1.313, 4.99, -13.377], [-5.282, 3.012, -13.377], [-3.979, 9.998, -13.22], [-2.955, 7.267, -12.961], [-1.012, 0.727, -12.965], [-5.978, 5.997, -12.658], [-3.746, 4.797, -12.233], [-0.208, 3.188, -12.248], [1.571, 6.993, -11.882], [-1.551, 9.015, -11.886], [-5.01, 8.193, -11.619], [-6.968, 3.811, -11.62], [-2.147, 6.372, -10.207], [-1.858, 1.632, -10.213], [-6.005, 6.008, -9.832], [2.03, 5.782, -9.681], [-2.027, 10.223, -9.682], [-0.157, 5.958, -8.45], [-3.844, 2.057, -8.448], [-3.951, 6.022, -8.344], [-0.057, 1.994, -8.347], [-4.001, 10.011, -8.161], [-3.93, 4.024, -7.047], [-4.001, 7.952, -6.952], [0.004, 0.065, -6.954], [-0.067, 3.992, -7.048], [0.004, 8.009, -7.121], [-5.953, 4.003, -5.729], [1.956, 4.001, -5.729], [1.969, 8.004, -5.729], [-1.998, 4.002, -5.69], [-1.962, 8.003, -5.73], [-2.001, 10.005, -4.164], [-6.003, 6.003, -4.164], [2.001, 6.003, -4.164], [-2.001, 2.001, -4.164], [-2.001, 6.003, -4.164], [0.0, 10.005, -2.616], [-4.002, 6.003, -2.616], [-4.002, 10.005, -2.616], [0.0, 2.001, -2.616], [0.0, 6.003, -2.616], [-4.002, 4.002, -1.308], [-4.002, 8.004, -1.308], [0.0, 0.0, -1.308], [0.0, 4.002, -1.308], [0.0, 8.004, -1.308], [-6.003, 4.002, 0.0], [2.001, 4.002, 0.0], [2.001, 8.004, 0.0], [-2.001, 4.002, 0.0], [-2.001, 8.004, 0.0], [-2.001, 10.005, 1.549], [-6.003, 6.003, 1.549], [2.001, 6.003, 1.549], [-2.001, 2.001, 1.549], [-2.001, 6.003, 1.549], [0.0, 10.005, 3.098], [-4.002, 6.003, 3.098], [-4.002, 10.005, 3.098], [0.0, 2.001, 3.098], [0.0, 6.003, 3.098], [-4.002, 4.002, 4.406], [-4.002, 8.004, 4.406], [0.0, 0.0, 4.406], [0.0, 4.002, 4.406], [0.0, 8.004, 4.406], [-6.018, 3.996, 5.733], [1.995, 3.918, 5.721], [2.002, 7.976, 5.729], [-1.982, 4.076, 5.675], [-2.004, 8.021, 5.727], [-1.939, 2.073, 7.153], [1.927, 5.913, 7.23], [-1.947, 6.038, 7.281], [-2.099, 10.011, 7.294], [-5.974, 5.944, 7.347], [-3.968, 2.084, 8.643], [-4.134, 9.92, 8.86], [-3.908, 5.953, 8.878], [-0.026, 2.011, 8.861], [-0.001, 5.958, 8.921], [3.142, 8.0, 9.832], [0.551, 8.101, 9.84], [-3.67, 3.92, 10.097], [-4.115, 7.914, 10.207], [0.047, 3.936, 10.323], [-0.879, 8.942, 11.574], [-2.002, 3.014, 11.681], [-5.878, 7.218, 11.801], [-4.033, 11.59, 12.122], [-2.767, 7.93, 12.182], [-4.565, 4.294, 12.244], [1.428, 8.763, 12.663], [0.991, 6.234, 12.765], [-0.053, 3.925, 13.027], [-4.744, 9.126, 13.201], [-6.585, 5.4, 13.34], [-1.787, 10.387, 13.373], [-4.026, 6.271, 13.674], [-3.04, 3.298, 13.978], [-0.919, 1.825, 14.545], [-1.718, 5.358, 14.687], [-0.055, 9.065, 14.794], [-5.992, 7.564, 14.921], [-3.525, 9.809, 15.228], [-5.159, 4.331, 15.262], [1.813, 8.668, 18.455], [-5.19, 9.671, 18.482], [-2.188, 10.669, 18.505], [-1.189, 7.671, 18.457], [-0.188, 4.669, 18.468], [-7.192, 5.665, 18.449], [-4.187, 6.669, 18.441], [-3.187, 3.664, 18.471], [-4.196, 11.677, 19.837], [-3.19, 8.656, 19.833], [-0.18, 9.66, 19.836], [0.809, 6.671, 19.828], [-6.189, 7.66, 19.825], [-5.188, 4.677, 19.832], [-2.19, 5.67, 19.826], [-1.185, 2.66, 19.825], [1.816, 8.665, 21.552], [-5.19, 9.666, 21.544], [-2.188, 10.667, 21.542], [-1.187, 7.663, 21.548], [-0.186, 4.664, 21.542], [-7.189, 5.665, 21.547], [-4.187, 6.664, 21.552], [-3.186, 3.664, 21.544], [-4.187, 11.667, 23.16], [-3.187, 8.666, 23.157], [-0.185, 9.667, 23.151], [0.816, 6.663, 23.155], [-6.189, 7.665, 23.152], [-5.187, 4.662, 23.154], [-2.185, 5.662, 23.161], [-1.185, 2.663, 23.157], [1.812, 8.671, 24.875], [-5.195, 9.667, 24.868], [-2.182, 10.67, 24.866], [-1.178, 7.668, 24.868], [-0.181, 4.662, 24.873], [-7.19, 5.67, 24.873], [-4.192, 6.665, 24.866], [-3.186, 3.659, 24.872], [-4.186, 11.671, 26.235], [-3.185, 8.67, 26.211], [-0.186, 9.671, 26.26], [0.817, 6.668, 26.244], [-6.185, 7.668, 26.257], [-5.187, 4.667, 26.225], [-2.185, 5.668, 26.231], [-1.185, 2.667, 26.24]]}, "structure_relaxed_in_r2scan": {"lattice_angstrom": [[4.002, 8.004, 0.0], [-8.004, 4.002, 0.0], [0.808, -1.389, 44.112]], "species": ["Se", "Se", "Se", "Se", "Se", "Se", "Ta", "Ta", "Ta", "Ta", "Ta", "Ta", "Ta", "Se", "Se", "P", "P", "P", "P", "In", "In", "In", "In", "In", "P", "P", "P", "P", "P", "Ga", "Ga", "Ga", "Ga", "Ga", "P", "P", "P", "P", "P", "In", "In", "In", "In", "In", "P", "P", "P", "P", "P", "Ga", "Ga", "Ga", "Ga", "Ga", "P", "P", "P", "P", "P", "In", "In", "In", "In", "In", "P", "P", "P", "P", "P", "Ga", "Ga", "Ga", "Ga", "Ga", "P", "P", "P", "P", "P", "In", "In", "In", "In", "In", "P", "P", "P", "P", "P", "Ga", "Ga", "Ga", "Ga", "Ga", "P", "P", "P", "Se", "P", "P", "Ta", "Se", "Ta", "Ta", "Ta", "Ta", "Ta", "Ta", "Se", "Se", "Se", "Se", "Se", "Se", "Se", "Se", "Se", "Se", "Se", "Se", "Se", "Se", "Ta", "Ta", "Ta", "Ta", "Ta", "Ta", "Ta", "Ta", "Ta", "Ta", "Ta", "Ta", "Ta", "Ta", "Ta", "Ta", "Ta", "Ta", "Ta", "Ta", "Ta", "Ta", "Ta", "Ta", "Ta", "Ta", "Ta", "Ta", "Ta", "Ta", "Ta", "Ta", "Se", "Se", "Se", "Se", "Se", "Se", "Se", "Se"], "cartesian_positions_angstrom": [[2.183, 6.918, -14.884], [-2.164, 9.083, -14.894], [-5.072, 7.511, -14.612], [-6.913, 4.494, -14.616], [-2.874, 2.143, -14.294], [-1.113, 5.851, -14.297], [0.003, 7.998, -13.555], [1.25, 5.036, -13.279], [-5.232, 2.974, -13.293], [-3.983, 9.993, -13.197], [-2.945, 7.245, -12.95], [-1.038, 0.749, -12.952], [-5.999, 6.003, -12.655], [-3.775, 4.808, -12.184], [-0.216, 3.192, -12.194], [1.542, 7.058, -11.849], [-1.548, 8.966, -11.865], [-5.022, 8.201, -11.6], [-6.969, 3.801, -11.605], [-2.114, 6.396, -10.179], [-1.884, 1.602, -10.186], [-6.001, 6.002, -9.819], [2.033, 5.757, -9.703], [-2.03, 10.247, -9.705], [-0.141, 5.955, -8.435], [-3.857, 2.045, -8.438], [-3.938, 6.017, -8.337], [-0.062, 1.985, -8.339], [-4.0, 10.005, -8.171], [-3.93, 4.009, -7.05], [-4.011, 7.956, -6.955], [0.011, 0.048, -6.955], [-0.07, 3.992, -7.049], [0.002, 8.004, -7.113], [-5.954, 4.002, -5.724], [1.954, 4.002, -5.724], [1.974, 8.005, -5.725], [-2.001, 4.002, -5.687], [-1.971, 8.003, -5.725], [-2.001, 10.005, -4.164], [-6.003, 6.003, -4.164], [2.001, 6.003, -4.164], [-2.001, 2.001, -4.164], [-2.001, 6.003, -4.164], [0.0, 10.005, -2.616], [-4.002, 6.003, -2.616], [-4.002, 10.005, -2.616], [0.0, 2.001, -2.616], [0.0, 6.003, -2.616], [-4.002, 4.002, -1.308], [-4.002, 8.004, -1.308], [0.0, 0.0, -1.308], [0.0, 4.002, -1.308], [0.0, 8.004, -1.308], [-6.003, 4.002, 0.0], [2.001, 4.002, 0.0], [2.001, 8.004, 0.0], [-2.001, 4.002, 0.0], [-2.001, 8.004, 0.0], [-2.001, 10.005, 1.549], [-6.003, 6.003, 1.549], [2.001, 6.003, 1.549], [-2.001, 2.001, 1.549], [-2.001, 6.003, 1.549], [0.0, 10.005, 3.098], [-4.002, 6.003, 3.098], [-4.002, 10.005, 3.098], [0.0, 2.001, 3.098], [0.0, 6.003, 3.098], [-4.002, 4.002, 4.406], [-4.002, 8.004, 4.406], [0.0, 0.0, 4.406], [0.0, 4.002, 4.406], [0.0, 8.004, 4.406], [-6.015, 3.998, 5.73], [1.995, 3.924, 5.72], [2.001, 7.993, 5.738], [-1.985, 4.074, 5.684], [-2.003, 8.024, 5.722], [-1.942, 2.085, 7.195], [1.936, 5.92, 7.24], [-1.956, 6.048, 7.293], [-2.066, 10.012, 7.298], [-5.987, 5.944, 7.355], [-3.971, 2.08, 8.698], [-4.106, 9.936, 8.847], [-3.924, 5.96, 8.88], [-0.021, 2.035, 8.896], [0.001, 5.976, 8.923], [3.178, 8.001, 9.858], [0.603, 8.088, 9.902], [-3.719, 3.936, 10.153], [-4.158, 7.938, 10.19], [-0.001, 3.993, 10.352], [-0.894, 8.925, 11.613], [-2.013, 2.985, 11.732], [-5.9, 7.277, 11.832], [-4.078, 11.582, 12.187], [-2.805, 7.93, 12.128], [-4.611, 4.347, 12.281], [1.452, 8.813, 12.841], [0.971, 6.284, 12.74], [-0.092, 3.978, 13.05], [-4.764, 9.169, 13.202], [-6.656, 5.465, 13.31], [-1.736, 10.33, 13.407], [-4.059, 6.348, 13.676], [-3.066, 3.345, 14.022], [-0.908, 1.877, 14.658], [-1.762, 5.404, 14.723], [-0.036, 9.125, 14.962], [-6.053, 7.578, 14.916], [-3.445, 9.579, 15.239], [-5.243, 4.371, 15.232], [1.82, 8.646, 18.351], [-5.176, 9.659, 18.395], [-2.181, 10.656, 18.427], [-1.187, 7.667, 18.318], [-0.174, 4.654, 18.207], [-7.182, 5.639, 18.3], [-4.182, 6.662, 18.276], [-3.192, 3.642, 18.286], [-4.186, 11.681, 19.744], [-3.184, 8.611, 19.762], [-0.163, 9.657, 19.728], [0.784, 6.622, 19.695], [-6.206, 7.642, 19.695], [-5.158, 4.684, 19.717], [-2.174, 5.639, 19.66], [-1.168, 2.684, 19.664], [1.817, 8.653, 21.405], [-5.196, 9.645, 21.447], [-2.177, 10.659, 21.46], [-1.183, 7.634, 21.458], [-0.189, 4.652, 21.45], [-7.177, 5.662, 21.438], [-4.18, 6.642, 21.492], [-3.176, 3.665, 21.434], [-4.205, 11.674, 23.077], [-3.181, 8.659, 23.089], [-0.151, 9.647, 23.079], [0.825, 6.659, 23.099], [-6.209, 7.655, 23.115], [-5.188, 4.643, 23.111], [-2.164, 5.633, 23.137], [-1.186, 2.638, 23.058], [1.838, 8.693, 24.955], [-5.234, 9.695, 24.822], [-2.174, 10.662, 24.772], [-1.113, 7.647, 24.828], [-0.198, 4.6, 24.92], [-7.283, 5.679, 24.888], [-4.195, 6.642, 24.774], [-3.104, 3.581, 24.888], [-4.167, 11.636, 26.286], [-3.183, 8.649, 26.081], [-0.205, 9.658, 26.307], [0.815, 6.641, 26.295], [-6.162, 7.644, 26.232], [-5.184, 4.647, 26.11], [-2.199, 5.663, 26.2], [-1.179, 2.652, 26.502]]}}], "notes_on_the_results": {"notes": ["in cell 1 the two interfaces together are rich in the semiconductor's anions, as the search could choose among a face's endings and add atoms; a real contact with fewer to draw on could have another barrier", "a negative interface energy may mean that the two crystals gain by reacting, or may come from where a free chemical potential was put in its range. The barrier is that of the arrangements found, and another search could give a different one", "the search could add or remove atoms at the chemical potentials given, as if from a reservoir, and the interface energy includes what that gained; had the two crystals been their only source, with pure elements left over or the alloy's proportions shifted, the same cells would give 0.67 J/m², or less if those elements reacted in turn", "along (001) this ordered alloy is a stack of pure planes, and the search tried only three of each face's four endings, so which parent compound's layer meets the contact, and a surplus of up to a plane, may come from that limit or from only a slight preference"]}, "run_times": ["structure search with the learned potential PET-MAD, 2 runs (123 to 162 atoms): 700 to 928 s each on 16 vCPUs (AMD EPYC).", "r²SCAN relaxation in our DFT code (162 atoms): 484 s on 16 vCPUs (AMD EPYC).", "r²SCAN single point in our DFT code (162 atoms): 1,274 s on 60 vCPUs (Intel Xeon)."]}